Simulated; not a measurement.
{"material": "amorphous SiO₂/largely crystalline HfO₂ with an oxide layer of 50% W and 50% Zr, at 10.9×10¹⁴ cations/cm²", "family": "thinner and thicker dipole layers between amorphous silica and largely crystalline hafnia", "design": {"dopant": "Zr", "codopant": "W", "share": 50, "cations": 12}, "added_cations_1e14_per_cm2": {"W": 5.44, "Zr": 5.44}, "method": "Learned potentials made this structure. NEP89 quenched the two films, and PET-MAD relaxed them, and then, with every mass set to 25 u, melted the middle of the stack at 5000 K, held it at 3200 K for 4.5 ps, cooled it to 1400 K in 9 ps and then to 100 K, and relaxed it. r²SCAN at 500 eV (PAW, Γ point, dipole correction) then relaxed it for up to 12 steps, towards 0.12 eV/Å. Atoms tagged 0 stayed where the potentials put them, and those tagged 2 moved as one body. The undoped stacks' and crystalline oxides' values were calculated beforehand in the DFT code, with the same PAW files. A threshold shift is the vacuum step of a blank, which is the same stack with a layer of HfO₂, less this stack's. The blank's layer has as many cations as this one. What HSE06 adds to the blank is taken from a blank with eight. No cell was tested for whether bonds still join the silica to the hafnia.", "check_against_measurements": "At this dose the method failed its check. With La, Al and Y, mean shifts from the blank were 0.37 V off, where predicting no shift gives 0.29, though the three came out in the measured order. From the stack with no layer, which wasn't the check's zero, they were 0.20 V off. The measured values were interpolated or scaled from other doses, and the other elements and quantities are unchecked at this one. No measured shift was compared for W. No measured shift was compared for Zr.", "limits": "There is no silicon channel, gate metal or fixed charge, and the layer was put at the interface by hand. The potentials have no explicit long-range electrostatics. PET-MAD's energies favour large dipoles more than r²SCAN's do, so it probably exaggerates differences between layers. The slab's free faces can set its gap. The melt's height is fixed by an assumed volume for each oxide, which the added thickness mostly repeats.", "note": "This is one small glass. Its step scatters from glass to glass by 0.6 to 1.2 V, depending on the layer, so only the mean of many is a prediction. A state's shares are as the DFT code divides it among the atoms, and another division would give other shares.", "zero_of_the_shifts": "The blank only adds HfO₂ to HfO₂, which should shift nothing, yet its vacuum step lies 0.41 ± 0.05 V from that of the stack with no layer, for an unknown cause. So the zero of these shifts is unsure by about that much, and those from the blank were mostly more negative than the measured ones. This layer's mean shift is negative from the blank and positive from the stack with no layer, so the calculation doesn't show which way it moves a threshold.", "threshold_shift_of_all_cells_V": {"mean": -0.16, "standard_error": 0.068, "cells": 128, "mean_from_the_stack_with_no_layer": 0.25}, "r2SCAN": {"vacuum_step_hafnia_less_silica_eV": -2.041, "slab_gap_eV": 3.711, "highest_filled_state_shares": {"O": 0.96, "Si": 0.01, "Hf": 0.0, "Zr": 0.02, "W": 0.01}, "lowest_empty_state_shares": {"O": 0.38, "Si": 0.0, "Hf": 0.01, "Zr": 0.11, "W": 0.5}, "threshold_shift_V": 0.167, "largest_force_left_eV_per_angstrom": 0.074, "dopants": {"W": {"effective_coordination_number": 4.34, "oxygen_bond_angstrom": 1.818, "share_of_its_oxygens_on_Si": 0.0, "share_of_its_oxygens_on_Hf": 0.22}, "Zr": {"effective_coordination_number": 5.06, "oxygen_bond_angstrom": 2.052, "share_of_its_oxygens_on_Si": 0.13, "share_of_its_oxygens_on_Hf": 0.17}}, "Si_O_Si_bridges": 46, "oxygens_on_one_Si": 4, "O_O_bonds": 0}, "structure_from_the_learned_potentials": {"cell_angstrom": [10.5, 10.5, 31.0], "elements": "O O O O Si O O Si O Si O Si O O O O O Si Si O O Si Si Si O Si O O O Si O O O Si Si O O O Si O Si O O Si O Si O O Si O O O O O Si O O O O O O Si O Si Si O O O Si O O Si O O Hf O O O O O Hf O Hf Hf O O O Hf Hf O Hf Hf O O Hf Hf O O O O O O O O O Hf O O Hf Hf O O O O O O O Hf O O O Hf Hf Hf O Hf Hf O O O Hf O O O Hf O O O Hf O Hf O Hf O Zr O O O Zr O O Zr O O O O W O Zr W W O O O O W O W Zr O O O O O O O O Zr O W O O O O O O", "tags": "111010101100111010101010011111110101000001110000000000011001110011110001112212122212112122222111111122121221212212112121112111222212211221112122111111111111111111111111111111111111111111", "positions_angstrom": [[2.416, 6.077, 11.205], [7.674, 8.283, 9.428], [9.785, 2.521, 11.722], [5.884, 2.443, 5.274], [0.652, 1.89, 11.182], [0.564, 1.267, 5.19], [7.299, 2.188, 12.297], [8.22, 1.629, 8.075], [8.784, 6.004, 9.122], [3.621, 5.545, 10.247], [4.979, 0.571, 7.04], [3.121, 4.092, 7.457], [6.404, 8.864, 11.832], [0.42, 9.474, 9.457], [0.749, 8.1, 11.673], [8.508, 2.124, 5.035], [8.984, 9.407, 11.359], [9.2, 8.319, 5.652], [1.392, 8.387, 8.748], [8.0, 7.351, 5.046], [5.527, 0.802, 9.694], [5.835, 0.018, 8.293], [7.735, 8.385, 11.065], [1.862, 1.843, 8.552], [3.276, 1.653, 5.406], [4.3, 7.912, 8.781], [8.264, 1.975, 9.656], [3.164, 4.975, 8.807], [10.313, 5.58, 11.258], [0.952, 6.665, 10.914], [8.012, 4.278, 10.935], [0.911, 6.949, 9.319], [7.012, 6.582, 7.323], [8.775, 5.661, 10.712], [3.934, 6.487, 5.944], [2.927, 8.65, 9.196], [9.583, 1.3, 7.271], [5.411, 6.386, 5.25], [4.66, 1.943, 6.224], [0.157, 7.94, 5.002], [6.974, 6.236, 5.722], [0.719, 0.329, 11.671], [3.115, 1.566, 9.558], [8.288, 2.692, 11.124], [1.915, 0.639, 7.46], [9.534, 1.0, 5.668], [1.792, 3.168, 7.589], [2.84, 7.321, 5.085], [8.152, 7.243, 8.283], [7.395, 0.229, 7.886], [2.162, 9.77, 5.199], [4.149, 7.168, 7.386], [7.429, 4.682, 5.403], [3.195, 5.057, 6.169], [1.643, 8.293, 5.582], [7.159, 0.768, 15.051], [4.627, 6.804, 9.949], [9.048, 9.944, 5.401], [7.467, 2.858, 7.316], [8.074, 6.864, 11.542], [4.187, 4.296, 11.07], [4.189, 0.924, 10.622], [4.41, 3.12, 7.314], [1.981, 0.748, 5.815], [3.377, 3.274, 12.068], [0.604, 1.926, 9.552], [5.443, 8.992, 8.54], [1.874, 2.804, 11.682], [7.337, 3.072, 5.708], [9.196, 7.953, 7.255], [1.437, 8.235, 7.179], [0.08, 9.47, 11.068], [4.043, 3.337, 22.276], [0.68, 8.555, 22.264], [2.303, 0.465, 25.57], [0.551, 6.864, 25.994], [4.101, 5.819, 22.192], [2.306, 9.712, 23.985], [9.466, 1.511, 16.505], [5.804, 9.719, 23.982], [9.302, 0.466, 25.568], [5.804, 7.192, 24.183], [9.307, 9.795, 21.821], [5.803, 0.469, 25.566], [5.725, 6.118, 20.279], [2.232, 8.56, 16.966], [5.803, 1.942, 24.176], [7.481, 2.022, 20.63], [7.554, 8.306, 24.466], [7.554, 4.424, 25.939], [5.803, 5.718, 25.57], [0.555, 3.052, 24.468], [4.054, 4.423, 25.942], [0.641, 0.561, 21.826], [7.351, 7.417, 20.358], [0.522, 2.09, 20.532], [8.298, 3.705, 15.041], [2.814, 0.56, 19.893], [4.344, 2.474, 18.474], [2.36, 8.664, 20.192], [0.553, 4.422, 25.939], [9.304, 7.187, 24.173], [9.352, 8.231, 20.495], [7.556, 6.866, 25.992], [7.51, 8.569, 22.252], [7.554, 3.056, 24.465], [2.303, 7.184, 24.179], [7.923, 7.385, 18.473], [4.052, 8.304, 24.469], [9.289, 4.544, 21.943], [7.554, 9.674, 25.94], [0.552, 9.671, 25.936], [7.534, 3.335, 22.367], [2.303, 1.935, 24.178], [8.254, 4.43, 17.867], [4.036, 0.642, 22.136], [4.051, 6.864, 25.998], [5.856, 4.746, 21.84], [9.304, 1.938, 24.178], [9.319, 3.207, 20.46], [2.41, 6.104, 20.428], [2.342, 4.635, 21.851], [4.053, 3.055, 24.467], [4.097, 7.235, 20.693], [4.98, 4.922, 16.394], [2.397, 9.973, 21.819], [2.303, 5.715, 25.571], [5.803, 4.47, 23.984], [4.053, 1.615, 25.994], [4.055, 9.673, 25.943], [4.154, 2.085, 20.569], [7.552, 1.616, 25.991], [9.301, 9.715, 23.982], [5.866, 3.347, 20.445], [5.817, 9.999, 21.876], [9.304, 4.464, 23.981], [0.553, 1.613, 25.997], [0.311, 5.806, 21.628], [0.719, 7.37, 20.449], [9.997, 9.591, 18.051], [9.303, 5.718, 25.565], [7.626, 0.572, 22.088], [0.554, 8.301, 24.465], [2.306, 4.464, 23.986], [8.81, 8.261, 16.987], [2.996, 4.835, 18.058], [5.362, 2.35, 15.83], [0.985, 0.805, 14.96], [4.63, 8.874, 12.755], [7.08, 8.401, 15.698], [3.829, 10.017, 11.33], [3.27, 9.731, 18.325], [2.263, 3.158, 20.422], [0.868, 6.777, 18.368], [2.714, 6.257, 15.835], [7.771, 5.817, 21.617], [2.526, 6.469, 17.607], [10.439, 8.78, 15.483], [1.009, 2.041, 16.567], [4.311, 3.322, 16.902], [9.07, 0.743, 18.086], [4.415, 7.006, 13.283], [3.831, 7.475, 18.482], [5.803, 0.842, 20.343], [5.702, 8.665, 20.329], [1.506, 9.614, 15.506], [0.274, 4.019, 16.58], [6.242, 9.974, 15.881], [4.235, 5.417, 14.392], [7.73, 1.86, 18.596], [0.586, 3.334, 22.352], [7.715, 10.099, 17.352], [5.84, 4.367, 13.875], [9.154, 6.382, 16.064], [2.749, 3.061, 16.085], [2.259, 0.414, 17.016], [9.222, 0.602, 20.146], [6.794, 2.718, 14.147], [3.206, 4.008, 13.484], [9.09, 4.63, 16.393], [2.494, 9.092, 14.172], [0.343, 1.736, 18.521], [4.32, 1.943, 11.914], [5.074, 9.783, 14.498], [4.996, 10.044, 17.259], [4.014, 8.567, 22.301]]}, "structure_after_r2SCAN": {"cell_angstrom": [10.5, 10.5, 31.0], "elements": "O O O O Si O O Si O Si O Si O O O O O Si Si O O Si Si Si O Si O O O Si O O O Si Si O O O Si O Si O O Si O Si O O Si O O O O O Si O O O O O O Si O Si Si O O O Si O O Si O O Hf O O O O O Hf O Hf Hf O O O Hf Hf O Hf Hf O O Hf Hf O O O O O O O O O Hf O O Hf Hf O O O O O O O Hf O O O Hf Hf Hf O Hf Hf O O O Hf O O O Hf O O O Hf O Hf O Hf O Zr O O O Zr O O Zr O O O O W O Zr W W O O O O W O W Zr O O O O O O O O Zr O W O O O O O O", "tags": "111010101100111010101010011111110101000001110000000000011001110011110001112212122212112122222111111122121221212212112121112111222212211221112122111111111111111111111111111111111111111111", "positions_angstrom": [[2.495, 6.06, 11.208], [7.747, 8.316, 9.416], [9.863, 2.519, 11.75], [5.884, 2.443, 5.274], [0.749, 1.921, 11.211], [0.564, 1.267, 5.19], [7.388, 2.08, 12.189], [8.22, 1.629, 8.075], [8.798, 6.008, 9.126], [3.682, 5.533, 10.225], [4.979, 0.571, 7.04], [3.121, 4.092, 7.457], [6.586, 8.982, 11.76], [0.516, 9.511, 9.462], [0.888, 8.125, 11.679], [8.508, 2.124, 5.035], [9.136, 9.423, 11.356], [9.2, 8.319, 5.652], [1.446, 8.396, 8.743], [8.0, 7.351, 5.046], [5.553, 0.831, 9.67], [5.835, 0.018, 8.293], [7.889, 8.424, 11.035], [1.862, 1.843, 8.552], [3.276, 1.653, 5.406], [4.341, 7.904, 8.775], [8.346, 1.988, 9.633], [3.163, 4.973, 8.808], [10.386, 5.61, 11.26], [1.042, 6.681, 10.922], [8.111, 4.279, 10.972], [0.957, 6.969, 9.332], [7.012, 6.582, 7.323], [8.848, 5.678, 10.717], [3.934, 6.487, 5.944], [2.977, 8.65, 9.194], [9.583, 1.3, 7.271], [5.411, 6.386, 5.25], [4.66, 1.943, 6.224], [0.157, 7.94, 5.002], [6.974, 6.236, 5.722], [0.86, 0.359, 11.687], [3.11, 1.531, 9.566], [8.39, 2.687, 11.084], [1.915, 0.639, 7.46], [9.534, 1.0, 5.668], [1.792, 3.168, 7.589], [2.84, 7.321, 5.085], [8.152, 7.243, 8.283], [7.395, 0.229, 7.886], [2.162, 9.77, 5.199], [4.149, 7.168, 7.386], [7.429, 4.682, 5.403], [3.195, 5.057, 6.169], [1.643, 8.293, 5.582], [7.816, 0.762, 14.907], [4.688, 6.787, 9.921], [9.048, 9.944, 5.401], [7.467, 2.858, 7.316], [8.162, 6.897, 11.538], [4.279, 4.276, 11.016], [4.22, 0.898, 10.597], [4.41, 3.12, 7.314], [1.981, 0.748, 5.815], [3.496, 3.267, 12.045], [0.639, 1.973, 9.586], [5.482, 8.984, 8.542], [1.95, 2.862, 11.736], [7.337, 3.072, 5.708], [9.196, 7.953, 7.255], [1.437, 8.235, 7.179], [0.226, 9.499, 11.074], [4.945, 3.346, 22.097], [1.584, 8.558, 22.091], [3.218, 0.47, 25.378], [1.466, 6.868, 25.802], [5.005, 5.824, 21.985], [3.222, 9.716, 23.794], [10.179, 1.495, 16.294], [6.719, 9.724, 23.79], [10.217, 0.471, 25.376], [6.719, 7.196, 23.991], [10.189, 9.812, 21.624], [6.718, 0.473, 25.374], [6.622, 6.121, 20.09], [2.923, 8.57, 16.846], [6.718, 1.946, 23.984], [8.379, 2.018, 20.46], [8.47, 8.31, 24.274], [8.469, 4.428, 25.747], [6.718, 5.723, 25.379], [1.47, 3.056, 24.276], [4.97, 4.427, 25.75], [1.504, 0.56, 21.618], [8.248, 7.41, 20.188], [1.45, 2.076, 20.294], [8.88, 3.779, 14.725], [3.585, 0.628, 19.737], [5.171, 2.524, 18.352], [3.215, 8.694, 20.013], [1.469, 4.426, 25.747], [10.219, 7.192, 23.981], [10.242, 8.236, 20.32], [8.472, 6.87, 25.801], [8.407, 8.562, 22.069], [8.469, 3.06, 24.273], [3.219, 7.189, 23.988], [8.783, 7.343, 18.303], [4.967, 8.308, 24.278], [10.208, 4.514, 21.751], [8.469, 9.678, 25.749], [1.467, 9.675, 25.744], [8.453, 3.334, 22.178], [3.219, 1.939, 23.986], [8.9, 4.438, 17.537], [4.916, 0.639, 21.948], [4.966, 6.869, 25.806], [6.765, 4.754, 21.646], [10.22, 1.942, 23.986], [10.237, 3.192, 20.26], [3.297, 6.138, 20.254], [3.229, 4.654, 21.664], [4.968, 3.059, 24.276], [5.001, 7.243, 20.492], [5.676, 4.938, 16.213], [3.271, 9.984, 21.646], [3.218, 5.719, 25.379], [6.718, 4.474, 23.792], [4.968, 1.619, 25.802], [4.97, 9.677, 25.751], [5.043, 2.1, 20.409], [8.468, 1.62, 25.799], [10.216, 9.719, 23.791], [6.761, 3.352, 20.274], [6.707, 9.993, 21.689], [10.22, 4.469, 23.79], [1.468, 1.617, 25.805], [1.223, 5.796, 21.478], [1.593, 7.375, 20.31], [10.765, 9.593, 17.818], [10.218, 5.722, 25.373], [8.52, 0.567, 21.924], [1.47, 8.305, 24.273], [3.221, 4.468, 23.794], [9.517, 8.264, 16.78], [3.782, 4.847, 17.95], [5.963, 2.3, 15.679], [1.699, 0.788, 14.79], [4.866, 8.886, 12.706], [7.777, 8.407, 15.534], [3.945, 9.969, 11.301], [3.997, 9.774, 18.15], [3.154, 3.2, 20.242], [1.644, 6.751, 18.263], [3.371, 6.268, 15.728], [8.694, 5.796, 21.399], [3.295, 6.477, 17.5], [11.11, 8.779, 15.317], [1.698, 2.088, 16.351], [5.029, 3.366, 16.782], [9.814, 0.727, 17.88], [4.798, 6.962, 13.086], [4.639, 7.507, 18.283], [6.688, 0.852, 20.184], [6.61, 8.664, 20.146], [2.166, 9.612, 15.403], [0.917, 4.02, 16.242], [6.906, 9.963, 15.712], [4.698, 5.382, 14.209], [8.55, 1.908, 18.429], [1.491, 3.314, 22.16], [8.436, 10.106, 17.209], [6.257, 4.305, 13.688], [9.83, 6.419, 15.795], [3.441, 3.124, 16.02], [2.958, 0.42, 16.832], [10.053, 0.575, 19.936], [7.299, 2.72, 14.048], [3.488, 4.013, 13.465], [9.736, 4.658, 16.07], [3.099, 9.05, 14.039], [1.121, 1.774, 18.297], [4.366, 1.907, 11.879], [5.668, 9.723, 14.431], [5.736, 10.072, 17.163], [4.909, 8.569, 22.104]]}, "run_times": ["melt and quench of 2 cells with the learned potential PET-MAD, 64 runs (186 atoms): 4,592 to 6,851 s each on 4 vCPUs (AMD EPYC).", "r²SCAN relaxation, 128 runs (186 atoms): 148 to 1,033 s each on 16 vCPUs (AMD EPYC, Intel Xeon).", "HSE06 single point, 4 runs (186 atoms): 611 to 1,264 s each on 16 vCPUs (AMD EPYC, Intel Xeon)."]}